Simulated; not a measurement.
{"formula": "PdAu2F8", "space_group": "P2_1/c", "property": "Mössbauer parameters", "of": {"nucleus": "197Au"}, "method": {"name": "r²SCAN", "program": "dft", "known_error": "Those of linear gold(I) were 11 to 38% too small, and those of square-planar gold(III) up to 1.9 mm/s off, most of all where the measured one is near zero. These runs use the DFT code's usual PAW data, as the ground state did."}, "notes": ["The hyperfine field rests on the calculated magnetic order, leaves out its orbital and dipolar parts, which can be as large, and isn't given as a value. It has hardly been tested at this nucleus, and may be several times off.", "Spin–orbit coupling is left out, which can move the gradients at and beside Au. In our tests it moved some heavy elements' by next to nothing, and Bi's in Bi₂Se₃ by over half.", "The gradients are those of the magnetic state, whose order, uneven filling of the orbitals or slight distortion can give a site a gradient or an asymmetry that the structure's symmetry forbids.", "The remaining notes are on the crystal's structure and ground state.", "r²SCAN can choose the wrong magnetic order, or give one to a crystal that really has none."], "caution": "The crystal's structure or ground state is in some doubt; see the notes after the results.", "values": {"sites": {"Au": {"isomer_shift_mm_per_s": null, "quadrupole_splitting_mm_per_s": -2.66, "Vzz_1e21_V_per_m2": -25.0, "asymmetry": 0.17, "Vzz_axis": "at 90° to its shortest bond (to F)", "contact_hyperfine_field_T": null}}}, "structure": {"cell": {"a": 5.184, "b": 10.939, "c": 7.657, "beta": 133.35}, "sites": [["Pd", "2a", 0, 0, 0], ["Au", "4e", 0.2526, 0.186, 0.5174], ["F", "4e", 0.0655, 0.6029, 0.2941], ["F", "4e", 0.0691, 0.1552, 0.8574], ["F", "4e", 0.4418, 0.0284, 0.6787], ["F", "4e", 0.4547, 0.7294, 0.1819]], "relaxed_in": "r²SCAN", "starting_structure": "a measured one from the Crystallography Open Database"}, "ground_state": {"method": "r²SCAN", "program": "dft", "energy_above_hull_meV_per_atom": 0, "magnetic_order": "antiferromagnetic"}, "notes_on_the_results": {"notes": ["The parameters are for atoms at rest. Velocities are for the γ ray of 77.3 keV. The splitting has the sign of eQVzz, for the ground level's tabulated quadrupole moment Q of +547 mb (Stone, IAEA, INDC(NDS)-0833, 2021).", "At Au the isomer shift comes out as −1.15 mm/s.", "At Au the calculation gives a contact hyperfine field of size 4.5 T.", "By Löwdin's projections in the DFT code, Au's d orbitals hold 8.83 electrons, and dxy + dx²−y² − (dxz + dyz)/2 − dz² is −0.90, with z along the axis of Vzz. These counts move charge from anions to cations, so they compare only between sites with like neighbours, and to about 0.03 electron. A positive imbalance makes Vzz more positive, but uneven p orbitals, which aren't counted, often outweigh it.", "The isomer shift is against a source in Pt, from the density at the nucleus by a straight line that is fitted to the measured shifts of 12 sites. It misses those by nearly a fifth of their range, so the shift isn't given as a value.", "The remaining notes are on the crystal's structure and ground state.", "Without a U, the gap in r²SCAN of a compound with moments on an open d shell can be several times too narrow."]}, "run_times": {"this_property": ["r²SCAN single point with electric field gradients (22 atoms, 128 k-points, spin-polarised): 77 s on 16 vCPUs (Intel Xeon).", "r²SCAN single point (22 atoms, 128 k-points, spin-polarised): 58 s on 16 vCPUs (AMD EPYC).", "Together these used 36 vCPU-minutes."]}}